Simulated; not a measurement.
{"material": "amorphous Nd₂Ti₂O₇ on monolayer WSe₂", "family": "amorphous insulators on monolayer channels", "design": {"channel": "WSe2", "host": "Ti", "guest": "Nd", "share": 0.5, "nitrogen": 0}, "what": "one cell of amorphous Nd₂Ti₂O₇", "formula": "Nd18Ti18O63", "method": "Quenched from the melt with the learned potential PET-MAD, which also gave the vibrations, and relaxed with its cell in r²SCAN (our DFT code). The gap with vibrations is from one snapshot, so its difference from the gap at rest is noisy. A gap is at Γ. It passes over one filled level for every 20 anions, and up to as many empty ones that are spread over fewer than ten atoms. The optical permittivity is from r²SCAN in VASP.", "check_against_measurements": {"summary": "This method failed its check, against 20 barriers for holes by photoemission on MoS₂ and WS₂ of one or more layers. A change of insulator was 1.31 eV off (root mean square), where 0.5 was allowed and predicting no change gives 1.28. The values were 1.0 eV off, and the worst, one each of TiO₂ and ZnO, 2.5 eV. Three changes of channel on silica were 0.95 eV off, against 0.57. Six conduction edges by internal photoemission were from 0.4 eV too low to 1.4 eV too high. These figures are from before hydrogen was tethered to the anions in the melt. The channel's gap, which the barrier for electrons subtracts, is unchecked, as are the density, the permittivity and the bonds.", "properties": {}}, "known_limit": "Where our DFT code holds a lanthanide's 4f shell in the core, it uses pslibrary's PAW files with an added f projector. That projector was set by agreement with VASP, so a repeat in VASP isn't wholly independent.", "caveats": ["The learned potential treated Nd as La. DFT has Nd with its 4f shell in the core, so the edges leave out any 4f levels.", "By our own rule, a cell is partly crystallised if its cations' strongest Bragg peak is over half a perfect crystal's. Glassy ones have 0.15 to 0.4 of it, and some lie between.", "The hybrid's gaps of these glasses can miss those of real films by about 2 eV either way. Silica's is 9.9 eV against a measured 8.9 (Afanas'ev and Stesmans, 2000)."], "quench_ps": 13.8, "partly_crystallised": false, "density_g_cm3": 5.162, "optical_permittivity_zz": 4.285, "gap_ev": {"r2scan": 3.721, "hse06": 4.934, "dielectric_dependent_pbe0": 5.54, "dielectric_dependent_pbe0_with_vibrations": 5.296}, "cations": {"Nd": {"anions_around": 7.056, "median_bond_angstrom": 2.455}, "Ti": {"anions_around": 5.0, "median_bond_angstrom": 1.888}}, "largest_force_left_ev_angstrom": 0.059, "structure_from_learned_potential": {"lattice_angstrom": [[11.432, 0.0, 0.0], [0.0, 11.432, 0.0], [0.0, 0.0, 11.432]], "sites_fractional": [["Nd", 0.0165, 0.3401, 0.9943], ["Nd", 0.5746, 0.871, 0.4332], ["Nd", 0.3066, 0.0784, 0.218], ["Ti", 0.6155, 0.9513, 0.16], ["Ti", 0.2564, 0.8036, 0.3638], ["O", 0.2372, 0.3477, 0.9704], ["O", 0.4528, 0.9649, 0.5774], ["Nd", 0.7548, 0.6195, 0.0897], ["O", 0.1153, 0.06, 0.1562], ["O", 0.1836, 0.882, 0.6277], ["O", 0.3432, 0.3124, 0.4456], ["O", 0.2204, 0.9544, 0.3716], ["O", 0.361, 0.2077, 0.7897], ["Nd", 0.7255, 0.2311, 0.1258], ["O", 0.3068, 0.7172, 0.753], ["O", 0.4171, 0.7897, 0.3375], ["O", 0.4974, 0.2102, 0.6174], ["O", 0.7221, 0.3407, 0.6734], ["Ti", 0.3444, 0.8218, 0.6516], ["O", 0.0985, 0.7339, 0.3987], ["Ti", 0.0079, 0.1485, 0.2431], ["O", 0.8967, 0.536, 0.6492], ["Nd", 0.6691, 0.2312, 0.4902], ["O", 0.0615, 0.3932, 0.2258], ["Ti", 0.9028, 0.4111, 0.2743], ["O", 0.5458, 0.5582, 0.1937], ["Ti", 0.5862, 0.6256, 0.6001], ["Ti", 0.4238, 0.9572, 0.952], ["O", 0.6957, 0.4574, 0.8894], ["O", 0.9328, 0.1958, 0.1065], ["O", 0.2967, 0.4013, 0.6698], ["O", 0.1068, 0.1655, 0.8773], ["O", 0.7076, 0.7286, 0.5194], ["O", 0.0614, 0.8204, 0.9932], ["O", 0.5473, 0.259, 0.0375], ["Ti", 0.0123, 0.6922, 0.9134], ["Ti", 0.2104, 0.3431, 0.3329], ["O", 0.3428, 0.9535, 0.7798], ["O", 0.2955, 0.2721, 0.2087], ["O", 0.9801, 0.2996, 0.5948], ["Ti", 0.2552, 0.2033, 0.9082], ["O", 0.4505, 0.9568, 0.1328], ["O", 0.4632, 0.4536, 0.906], ["O", 0.0389, 0.7509, 0.7681], ["Nd", 0.282, 0.531, 0.845], ["Nd", 0.0941, 0.0541, 0.5154], ["Ti", 0.3415, 0.2655, 0.5983], ["O", 0.3147, 0.5782, 0.0558], ["Nd", 0.0337, 0.8752, 0.1897], ["O", 0.6105, 0.0368, 0.2957], ["O", 0.086, 0.5562, 0.9587], ["Nd", 0.4341, 0.7319, 0.1254], ["O", 0.4844, 0.5565, 0.7073], ["O", 0.7913, 0.9486, 0.8185], ["O", 0.2794, 0.7332, 0.5169], ["O", 0.4919, 0.7516, 0.5931], ["O", 0.7605, 0.5349, 0.2988], ["Ti", 0.6092, 0.4922, 0.3213], ["Ti", 0.6892, 0.0163, 0.9105], ["Ti", 0.802, 0.4538, 0.7512], ["O", 0.9083, 0.3656, 0.8288], ["O", 0.7351, 0.1728, 0.8973], ["O", 0.7598, 0.1022, 0.5744], ["O", 0.9559, 0.7903, 0.557], ["O", 0.8477, 0.4263, 0.1189], ["Nd", 0.8287, 0.7728, 0.7136], ["Ti", 0.1073, 0.7381, 0.5787], ["Nd", 0.8775, 0.1673, 0.7312], ["O", 0.8566, 0.6774, 0.9139], ["O", 0.5494, 0.5277, 0.4714], ["O", 0.9407, 0.4912, 0.4174], ["O", 0.0117, 0.0257, 0.6942], ["O", 0.1234, 0.5829, 0.611], ["O", 0.3161, 0.082, 0.9957], ["O", 0.6483, 0.807, 0.2158], ["O", 0.1235, 0.1963, 0.3522], ["O", 0.3435, 0.8321, 0.9681], ["O", 0.9323, 0.6912, 0.1943], ["Nd", 0.1475, 0.5853, 0.1677], ["Nd", 0.5659, 0.2794, 0.8341], ["Nd", 0.8788, 0.6839, 0.3991], ["Ti", 0.0134, 0.4453, 0.5577], ["O", 0.2805, 0.4924, 0.294], ["O", 0.6934, 0.6114, 0.7287], ["O", 0.2706, 0.1242, 0.6019], ["O", 0.583, 0.6632, 0.969], ["O", 0.6006, 0.3411, 0.2899], ["O", 0.8549, 0.2705, 0.3151], ["Nd", 0.1331, 0.9441, 0.8274], ["Nd", 0.4201, 0.3997, 0.113], ["O", 0.9541, 0.0215, 0.3173], ["Nd", 0.3155, 0.5294, 0.5105], ["O", 0.7344, 0.0261, 0.0766], ["Ti", 0.5774, 0.5613, 0.8535], ["Ti", 0.43, 0.0644, 0.6952], ["O", 0.2239, 0.7743, 0.2053], ["O", 0.5422, 0.0577, 0.8185], ["O", 0.1474, 0.4128, 0.4669], ["O", 0.581, 0.905, 0.9764]]}, "structure_after_r2scan": {"lattice_angstrom": [[11.383, -0.073, 0.258], [-0.073, 11.805, -0.409], [0.258, -0.409, 10.712]], "sites_fractional": [["Nd", 0.0198, 0.3146, 0.991], ["Nd", 0.6078, 0.9109, 0.5104], ["Nd", 0.3682, 0.1047, 0.2456], ["Ti", 0.6344, 0.9673, 0.2035], ["Ti", 0.3245, 0.8215, 0.3988], ["O", 0.227, 0.3629, 0.9722], ["O", 0.4082, 0.9599, 0.5686], ["Nd", 0.7447, 0.5627, 0.0471], ["O", 0.1567, 0.0451, 0.1356], ["O", 0.1838, 0.8829, 0.6489], ["O", 0.3263, 0.2677, 0.4066], ["O", 0.2748, 0.9632, 0.3482], ["O", 0.3664, 0.2034, 0.8243], ["Nd", 0.7274, 0.2134, 0.1167], ["O", 0.2789, 0.7241, 0.7961], ["O", 0.4765, 0.8119, 0.3574], ["O", 0.4751, 0.2062, 0.5976], ["O", 0.7062, 0.3019, 0.6655], ["Ti", 0.3379, 0.8158, 0.6922], ["O", 0.1215, 0.8172, 0.4297], ["Ti", 0.0321, 0.1035, 0.2199], ["O", 0.9089, 0.5371, 0.6925], ["Nd", 0.6549, 0.2366, 0.4647], ["O", 0.0539, 0.3912, 0.2156], ["Ti", 0.8876, 0.4221, 0.2691], ["O", 0.5508, 0.561, 0.1808], ["Ti", 0.5641, 0.6567, 0.5997], ["Ti", 0.3999, 0.9452, 0.9738], ["O", 0.7032, 0.4528, 0.8645], ["O", 0.9383, 0.1725, 0.1102], ["O", 0.2959, 0.3992, 0.6533], ["O", 0.1347, 0.154, 0.9172], ["O", 0.6966, 0.7373, 0.5241], ["O", 0.0516, 0.8435, 0.9982], ["O", 0.5661, 0.2898, 0.0468], ["Ti", 0.012, 0.707, 0.9257], ["Ti", 0.1866, 0.3275, 0.3143], ["O", 0.3291, 0.9613, 0.8117], ["O", 0.278, 0.2593, 0.1625], ["O", 0.9156, 0.3467, 0.5759], ["Ti", 0.2717, 0.2086, 0.9667], ["O", 0.4859, 0.9368, 0.1548], ["O", 0.4631, 0.4371, 0.8872], ["O", 0.0223, 0.7601, 0.768], ["Nd", 0.2808, 0.5265, 0.8447], ["Nd", 0.1125, 0.0198, 0.4984], ["Ti", 0.3264, 0.2601, 0.5762], ["O", 0.3292, 0.5814, 0.0506], ["Nd", 0.1337, 0.8587, 0.1957], ["O", 0.6027, 0.1091, 0.2831], ["O", 0.0906, 0.5743, 0.9553], ["Nd", 0.4478, 0.7289, 0.1286], ["O", 0.4546, 0.5792, 0.709], ["O", 0.7626, 0.9309, 0.7695], ["O", 0.3119, 0.7279, 0.5368], ["O", 0.5073, 0.7942, 0.6641], ["O", 0.7645, 0.5532, 0.2763], ["Ti", 0.6074, 0.5144, 0.3222], ["Ti", 0.6594, 0.9951, 0.8806], ["Ti", 0.8276, 0.4022, 0.727], ["O", 0.9055, 0.3114, 0.8203], ["O", 0.7222, 0.147, 0.8913], ["O", 0.7259, 0.0749, 0.5282], ["O", 0.936, 0.7644, 0.5498], ["O", 0.8466, 0.4009, 0.0994], ["Nd", 0.818, 0.7323, 0.7201], ["Ti", 0.0933, 0.7539, 0.5814], ["Nd", 0.8334, 0.128, 0.699], ["O", 0.8534, 0.6861, 0.9357], ["O", 0.5135, 0.5707, 0.4568], ["O", 0.938, 0.5275, 0.4048], ["O", 0.0029, 0.0374, 0.6841], ["O", 0.1202, 0.5989, 0.5787], ["O", 0.3805, 0.0944, 0.0281], ["O", 0.7111, 0.8686, 0.2954], ["O", 0.108, 0.1852, 0.3477], ["O", 0.3048, 0.8455, 0.0424], ["O", 0.0018, 0.697, 0.1986], ["Nd", 0.1535, 0.5695, 0.1666], ["Nd", 0.5668, 0.2654, 0.8323], ["Nd", 0.8626, 0.7357, 0.3565], ["Ti", 0.9986, 0.4764, 0.5433], ["O", 0.2796, 0.4653, 0.2888], ["O", 0.6736, 0.5905, 0.6919], ["O", 0.2523, 0.1308, 0.6184], ["O", 0.5841, 0.6474, 0.9553], ["O", 0.5756, 0.3698, 0.3135], ["O", 0.8106, 0.3045, 0.3221], ["Nd", 0.1066, 0.9617, 0.8383], ["Nd", 0.4172, 0.4116, 0.1111], ["O", 0.9906, 0.981, 0.307], ["Nd", 0.3025, 0.5277, 0.4984], ["O", 0.7085, 0.0055, 0.0602], ["Ti", 0.5685, 0.5445, 0.8282], ["Ti", 0.4022, 0.0692, 0.6954], ["O", 0.2772, 0.7249, 0.265], ["O", 0.5503, 0.0573, 0.7626], ["O", 0.1325, 0.3978, 0.466], ["O", 0.5425, 0.889, 0.9206]]}, "run_times": ["r²SCAN and HSE06 on the channel in our DFT code, 2 runs (3 to 12 atoms): 24 to 45 s each on 16 vCPUs (AMD EPYC, Intel Xeon).", "melt, quench and vibrations of the glass with PET-MAD, 6 runs (99 atoms): 1,005 to 1,833 s each on 4 vCPUs (AMD EPYC, Intel Xeon).", "r²SCAN relaxation of the glass in our DFT code, 6 runs (99 atoms): 163 to 929 s each on 16 vCPUs (AMD EPYC, Intel Xeon).", "levels of the glass in our DFT code, once with HSE06 and twice with dielectric-dependent PBE0, 6 runs (99 atoms): 254 to 757 s each on 16 vCPUs (AMD EPYC, Intel Xeon).", "melt and quench of the film with PET-MAD, 16 runs (133 atoms): 672 to 4,160 s each on 4 vCPUs (AMD EPYC, Intel Xeon).", "relaxation of the sheet on the film with PET-MAD and D3, 16 runs (169 atoms): 341 to 634 s each on 4 vCPUs (AMD EPYC, Intel Xeon).", "r²SCAN+rVV10 relaxation of the stack in our DFT code, 16 runs (169 atoms): 128 to 305 s each on 16 vCPUs (AMD EPYC, Intel Xeon)."]}